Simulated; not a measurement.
{"formula": "ZnIn2S4", "space_group": "R3m", "property": "large polarons", "method": {"name": "r²SCAN+rVV10, by Fröhlich's model and Feynman's solution of it, from the band masses, the Born charges and the vibrations at Γ, with the response to a field in r²SCAN", "program": "dft", "known_error": "In our tests on six simple semiconductors and halides, the electrons' coupling lay within 20% of the value that follows from measurements in five (listed by Devreese, arXiv:cond-mat/0004497) and was half of it in CuCl (whose measured phonon we took from memory), and holes, edges of d or f bands and compounds of Pb, Bi or Po weren't tested."}, "notes": ["Spin–orbit coupling is left out. Where an edge is made of the levels of In, other than s levels, it can change that carrier's mass severalfold, and the other values change with the mass.", "Masses are in electron masses, at the polar phonons' energy from each band edge, and α is the Fröhlich coupling. The model leaves out short-range forces, which can trap a carrier whatever its α.", "Here k is in the reciprocal vectors of the cell that is given.", "The remaining notes are on the crystal's structure and ground state.", "A real form can lie above another if it is made at high pressure or temperature. DFT can also misrank two forms, as r²SCAN puts rutile above anatase, and hcp Co above bcc."], "caution": "Some of these results are doubtful; see the notes after them.", "structure": {"cell": {"a": 3.875, "c": 36.669}, "sites": [["Zn", "3a", 0, 0, 0], ["In", "3a", 0, 0, 0.2292], ["In", "3a", 0, 0, 0.4542], ["S", "3a", 0, 0, 0.092], ["S", "3a", 0, 0, 0.3473], ["S", "3a", 0, 0, 0.5207], ["S", "3a", 0, 0, 0.9299]], "relaxed_in": "r²SCAN+rVV10", "starting_structure": "a measured one from the Crystallography Open Database"}, "values": {"electron_frohlich_coupling": 0.538, "electron_polaron_binding_meV": 18, "electron_polaron_mass_m_e": 0.19, "hole_frohlich_coupling": null, "hole_polaron_binding_meV": null, "hole_polaron_mass_m_e": null, "mean_longitudinal_polar_phonon_meV": 33}, "ground_state": {"method": "r²SCAN+rVV10", "program": "dft", "energy_above_hull_meV_per_atom": 79, "magnetic_order": "none"}, "notes_on_the_results": {"notes": ["ε∞ is 6.80 and ε₀ is 11.9, and 1/ε∞ − 1/ε₀, as a mean over directions, is 0.0629. The longitudinal polar modes that screen most lie between 21 and 46 meV.", "Electrons, at Γ: the conductivity mass is 0.17, and α uses ⟨√m⟩² = 0.17. Summed over the polar modes, α is 0.54, and with a mean phonon of 33 meV the length √(ħ/2mω) is 26.4 Å. The polaron is bound by 17.6 meV, and its mass is 0.19.", "Holes, at the zone-boundary point k = (0, 0, 1.5): by our interpolation, one of their bands is flat, or curves the other way, in some direction, so no mass is given, and the model isn't applied.", "Each band within 0.12 eV of an edge is calculated out to 0.4 Å⁻¹ from it, and interpolated smoothly between the calculated directions. The conductivity mass is from the carriers' mean squared speed in those bands, by Boltzmann's weights. Their kT is set to two fifths of the phonons' energy, so that a parabolic band's current would be carried at that energy.", "For the coupling and the range of masses, a band is taken as a parabola in each direction, which understates α and the polaron's mass where it flattens further out. Where it doesn't reach the phonons' energy, the parabola is fitted where it comes nearest to that, and is rough. In the coupling, a split-off band counts by its Boltzmann factor at 300 K, or is left out if it's over 0.04 eV away and flat in some direction. A polaron's mass is the conductivity mass times the factor that Feynman's whole solution gives for the ellipsoid that best fits its band.", "With so narrow a calculated gap, ε∞ and a light band's mass can be far off, and the polarons' values with them.", "The remaining notes are on the crystal's structure and ground state.", "The crystal lies 79 meV per atom above another structure of this formula, one from the Materials Project in space group Fd-3m.", "At its size, the gap in r²SCAN+rVV10 is typically 20 to 40% too narrow, by our tests, and can be under half the real one."]}, "run_times": {"this_property": ["r²SCAN+rVV10 finite-difference Γ-point phonons with their ground state (7 atoms, 256 k-points): 28 s on 16 vCPUs (AMD EPYC).", "r²SCAN DFPT permittivity and Born charges with their ground state (7 atoms, 256 k-points, 800-point k-mesh for the density and further k-points of its own for the field's response): 2.8 min on 4 vCPUs (AMD EPYC 9R45).", "r²SCAN+rVV10 single point with band energies, 2 runs (7 atoms, 128 k-points, bands at 56 k-points): 10 s each on 4 vCPUs (AMD EPYC).", "r²SCAN+rVV10 single point with band energies (7 atoms, 128 k-points, bands at 169 k-points): 18 s on 4 vCPUs (Intel Xeon).", "Together these used 21 vCPU-minutes."]}}